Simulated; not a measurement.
{"formula": "Rb2PdI2Br4", "space_group": "I4/mmm", "property": "Bader charges", "method": {"name": "r²SCAN+rVV10, with Bader's analysis of the density", "program": "our DFT code", "known_error": "In our tests on over 100 crystals, our DFT code's and VASP's mean charges of an element differed by 0.01 e in the median, and by about 0.3 e at most, in perchlorates, where our DFT code's match a calculation with all the electrons."}, "notes": ["A Bader charge is not an oxidation state: in a salt it's usually smaller, and in an alloy it also counts how the atoms share the space.", "Our own script averages the atoms' charges, and gives any maximum of the density on a bond between two like atoms of a non-metal or metalloid to those atoms.", "The values leave out spin–orbit coupling.", "The remaining notes are on the crystal's structure and ground state.", "With spin–orbit coupling a gap in r²SCAN+rVV10 is usually too narrow, so it needn't be nearer the real one than the gap without."], "caution": "The crystal's structure or ground state is in some doubt; see the notes after the results.", "structure": {"cell": {"a": 8.266, "c": 8.796}, "sites": [["Rb", "4d", 0, 0.5, 0.25], ["Pd", "2a", 0, 0, 0], ["I", "4e", 0, 0, 0.3364], ["Br", "8h", 0.2101, 0.2101, 0]], "relaxed_in": "r²SCAN+rVV10", "starting_structure": "a measured one from the Crystallography Open Database"}, "values": {"mean_charges_e": {"Rb": 0.87, "Pd": 0.47, "I": -0.12, "Br": -0.49}, "mean_basin_volumes_Å3": {"Rb": 30.0, "Pd": 16.2, "I": 40.5, "Br": 35.8}}, "ground_state": {"method": "r²SCAN+rVV10", "program": "our DFT code", "energy_above_hull_meV_per_atom": 7, "magnetic_order": "none"}, "notes_on_the_results": {"notes": ["The remaining notes are on the crystal's structure and ground state.", "Its volume ends 6% smaller than in the measured structure from which it began, which is beyond the usual error.", "In r²SCAN+rVV10, a gap as narrow as this crystal's is often half the real one, or less."]}, "run_times": {"this_property": ["Our DFT code, r²SCAN+rVV10 single point with Bader charges (9 atoms, 5×5×5 k-mesh): 17 s on 4 vCPUs (AMD EPYC)."]}}